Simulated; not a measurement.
{"step": "NH* → H* + N*", "face": "hexagonal MoSi₂(10-11)", "about": "Part of a network of reactions for the thermal atomic layer deposition of MoSi2 on itself. The slab was cut from the crystal at rev-vdW-DF2's lattice (a = 4.612, c = 6.600 Å), and is 6.8 Å thick, with its lowest 45% of atoms held and Si outermost. In rev-vdW-DF2 it had the lowest surface energy, by only 0.7%, of 24 endings of 6 low-index faces that aren't polar, each in its smallest cell, at chemical potentials midway between those of the film's equilibria with its two neighbouring solids. In rev-vdW-DF2's tests of this slab with Cl, CO and an adatom, a finer k-mesh than the energies' moved an energy of adsorption by up to 0.02 eV (1.5%), a wider cell (where the site was the same) by 0.02 eV (1.3%), and more held layers by 0.03 eV (2.0%), where the percentages are of those energies' mean size. The solid MoSi2 of a cycle's reactions is the usual form, against which this one's static energy is +0.028 eV an atom in rev-vdW-DF2. The film is taken to be this form of the crystal, though it may grow in another, or be amorphous.", "method": "Plane-wave PAW DFT in our DFT code. rev-vdW-DF2 made the structures and vibrations, from starts that learned potentials proposed, and r²SCAN+rVV10, optB88-vdW and RPBE are single points on those structures. optB88-vdW is close kin to rev-vdW-DF2, so their agreement shows little, and RPBE has no dispersion, so it binds large fragments too weakly. A star marks what is adsorbed. Each fragment is alone in its cell on a clean face, where a film that grows is crowded and rough. Energies are electronic, with no zero-point energy unless they say so. The slab is Mo18Si42, with its lowest 27 atoms held, in a cell of 1.07 nm² by 22.5 Å, with a dipole correction. Its k-mesh is 2×2 shifted for structures and 3×3 for energies, which are extrapolated from a Gaussian smearing of 0.2 eV. Each energy had a search for lower electronic states. rev-vdW-DF2's also tested for a magnet, and the other methods have spin only where it found one. Wavenumbers are with the slab held still, so by the reduced mass the stretch of a bond to one of its atoms is too low, by up to about half where that atom is much the lighter. Reactants and products are each at their lowest found, and apart, from runs that aren't among those timed here. Atoms count as bonded within 1.22 times the sum of their covalent radii plus 0.1 Å, and hollows of different stacking aren't told apart.", "search": "The learned potential PET-MAD began 18 scans and 40 guesses with the bonds half made, and refined the lowest, which it also tried at 24 other places. Another learned potential climbed from 32 copies of the lowest tops. DFT tried 3 of the lowest paths, and a lower one may exist. Moves between sites and conformers are taken to be faster than the step. One calculator jumped between all these structures, which is the likely cause of any warning on its trajectory's energy.", "known_errors": ["Against 15 barriers of small molecules on Ru, Rh, Ir and NiAl, derived from measurements (three are those of functionals that match molecular beams, one of them RPBE), the mean absolute error was 0.41 eV (46% of the mean size) in rev-vdW-DF2, 0.50 (55%) in r²SCAN+rVV10, 0.35 (39%) in optB88-vdW and 0.16 (18%) in RPBE. On average rev-vdW-DF2 put the 7 from the gas 0.56 eV (77%) too low, the 5 splittings on the surface 0.29 eV (31%) too low and the 3 recombinations 0.28 eV (22%) too high. In rev-vdW-DF2, 29 differences between them of over 0.2 eV (0.87 on average) were 58% off, and 86% had the right sign. So rev-vdW-DF2 missed our pass mark (0.2 eV and 25%, with differences under 50% off and 85% right in sign). RPBE met it. Trends between faces are barely tested. No measured case had a halogen, a precursor or a large ligand, or was on Mo or a silicide.", "A random 162 steps were searched again on PET-MAD alone, about three times as hard and from another seed. In rev-vdW-DF2 its top was over 0.1 eV lower (about 14% of a typical barrier) in 24, and that much higher in 11. Only 10 of the lower ones were converged saddles that lead to the products, and those were at most 0.5 eV lower.", "As a test of the program alone, VASP made r²SCAN+rVV10 single points on the same structures for 1099 steps of smaller fragments without spin. Its barriers differed from our DFT code's by a mean 0.004 eV (0.6% of their mean size), and by at most 0.03."], "outcome": "The top is a saddle that was converged on DFT's forces, with a negative curvature along its mode. DFT relaxations from its two sides gave the structures before and after it. Those could stop at 0.05 eV/Å, so either may be a shelf and no true minimum.", "top_above_the_reactants_eV": {"rev-vdW-DF2": 1.39, "r²SCAN+rVV10": 1.52, "optB88-vdW": 1.42, "RPBE": 1.41, "range": "0.13 eV, 9% of their mean size (0.13 eV without RPBE)"}, "reaction_energy_eV": {"rev-vdW-DF2": 0.56, "r²SCAN+rVV10": 0.58, "optB88-vdW": 0.51, "RPBE": 0.58, "range": "0.07 eV, 13% of their mean size (0.07 eV without RPBE)", "signs": "agree"}, "rates": {"about": "By transition-state theory, at kT/h over the highest in free energy of the top and the two sides, with no tunnelling, diffusion or count of equivalent paths. Where two fragments meet, a constant is per site, and is to be multiplied by both coverages. The adsorbate's atoms vibrate harmonically on a rigid slab, with imaginary modes and those under 50 cm⁻¹ raised to that, which understates the entropy of what is loosely bound.", "°C": [200, 300, 400], "forward": {"rev-vdW-DF2_zero_point_change_to_the_top_eV": -0.18, "rev-vdW-DF2_prefactor_over_the_top_at_300_°C_per_s": "1.0e+13", "log10_rate_constant_per_s": {"rev-vdW-DF2": [0.0, 2.4, 4.0], "r²SCAN+rVV10": [-1.3, 1.3, 3.1], "optB88-vdW": [-0.2, 2.2, 3.8], "RPBE": [-0.1, 2.3, 3.9], "range": [1.3, 1.1, 0.9], "range_without_RPBE": [1.3, 1.1, 0.9]}}, "backward": {"rev-vdW-DF2_zero_point_change_to_the_top_eV": -0.06, "rev-vdW-DF2_prefactor_over_the_top_at_300_°C_per_s": "1.1e+13", "log10_rate_constant_per_s": {"rev-vdW-DF2": [4.7, 6.2, 7.3], "r²SCAN+rVV10": [3.6, 5.3, 6.5], "optB88-vdW": [3.9, 5.6, 6.7], "RPBE": [4.8, 6.3, 7.3], "range": [1.2, 1.0, 0.8], "range_without_RPBE": [1.1, 0.9, 0.8]}}}, "in_rev-vdW-DF2": {"apart": {"NH*": "N to 1 Mo and 2 Si", "H*": "H to 1 Mo and 1 Si", "N*": "N to 1 Mo and 2 Si"}, "along_the_path": {"before": {"eV_against_the_top_on_the_structures_mesh": -1.39, "parting_N1–H2_Å": 1.02, "bonded": "N to 1 Mo and 2 Si"}, "top": {"eV_against_the_top_on_the_structures_mesh": 0.0, "parting_N1–H2_Å": 1.56, "bonded": "N to 1 Mo and 2 Si; H to 1 Mo"}, "after": {"eV_against_the_top_on_the_structures_mesh": -0.9, "parting_N1–H2_Å": 2.6, "bonded": "N to 1 Mo and 2 Si; H to 1 Mo and 1 Si"}}, "at_the_top": {"bonds_to_the_slab_Å": {"N1–Si(s)": [1.8, 1.82], "N1–Mo(s)": [2.23], "H2–Mo(s)": [1.89]}, "bader_charge_e": -1.77, "bader_charges_e": {"N1": -1.79, "H2": 0.02}, "work_function_eV": {"clean": 5.07, "with_it": 5.04}, "d_band_centre_of_the_bonded_atoms_when_clean_eV": -0.1, "largest_move_of_a_slab_atom_Å": 0.24, "wavenumbers_cm-1": "1352i 371 478 550 678 1405", "structure_Å": "N1 0.00 0.00 0.53; H2 -1.40 -0.70 0.56; Mo(s) -1.21 -0.42 -1.29; Si(s) 1.18 -0.96 -0.47; Si(s) 0.06 1.76 0.16"}}, "run_times": ["a search for a fragment's poses with the learned potential PET-MAD (62 atoms): 76 s on 16 vCPUs (AMD EPYC).", "a search for a step's saddles with the learned potential PET-MAD (62 atoms): 434 s on 16 vCPUs (Intel Xeon).", "rev-vdW-DF2 search for a saddle and its ends in our DFT code, with the learned potential PET-MAD choosing the steps (62 atoms): 266 s on 16 vCPUs (AMD EPYC).", "rev-vdW-DF2 relaxation of a slab in our DFT code (60 atoms): 35 s on 16 vCPUs (Intel Xeon).", "rev-vdW-DF2 single point on a slab in our DFT code, with a search for lower electronic states, 3 runs (60 to 62 atoms): 17 to 227 s each on 16 vCPUs (AMD EPYC, Intel Xeon).", "r²SCAN+rVV10 single point on a slab in our DFT code, with a search for lower electronic states, 2 runs (60 to 62 atoms): 61 to 132 s each on 16 vCPUs (AMD EPYC, Intel Xeon).", "optB88-vdW single point on a slab in our DFT code, with a search for lower electronic states, 2 runs (60 to 62 atoms): 31 to 101 s each on 16 vCPUs (Intel Xeon).", "RPBE single point on a slab in our DFT code, with a search for lower electronic states, 2 runs (60 to 62 atoms): 34 to 38 s each on 16 vCPUs (Intel Xeon).", "searches for saddles and their ends with a learned potential, and not DFT (62 atoms): 20 s on one shared H100.", "rev-vdW-DF2 force constants of an adsorbate by finite differences in our DFT code (62 atoms): 137 s on 16 vCPUs (AMD EPYC)."]}